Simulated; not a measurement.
{"formula": "C2H2CdIN3S", "space_group": "Pbcn", "property": "Bader charges", "method": {"name": "r²SCAN+rVV10, with Bader's analysis of the density", "program": "our DFT code", "known_error": "In our tests on over 100 crystals, our DFT code's and VASP's mean charges of an element differed by 0.01 e in the median, and by about 0.3 e at most, in perchlorates, where our DFT code's match a calculation with all the electrons."}, "notes": ["Sites are numbered by element in the order of the structure's list, and are given only where an element's atoms differ by 0.05 e or more.", "A Bader charge is not an oxidation state: in a salt it's usually smaller, and in an alloy it also counts how the atoms share the space.", "Our own script averages the atoms' charges, and gives any maximum of the density on a bond between two like atoms of a non-metal or metalloid to those atoms.", "The values leave out spin–orbit coupling.", "The remaining notes are on the crystal's structure and ground state.", "The gap in r²SCAN+rVV10 is typically 20 to 30% too narrow, by our tests."], "structure": {"cell": {"a": 10.973, "b": 8.273, "c": 14.351}, "sites": [["Cd", "8d", 0.1806, 0.1917, 0.172], ["C", "8d", 0.0887, 0.004, 0.8508], ["C", "8d", 0.1219, 0.2626, 0.8382], ["N", "8d", 0.0627, 0.1508, 0.8894], ["N", "8d", 0.161, 0.0282, 0.778], ["N", "8d", 0.1814, 0.1912, 0.7705], ["H", "8d", 0.0144, 0.1693, 0.9496], ["H", "8d", 0.1206, 0.3908, 0.852], ["S", "8d", 0.0399, 0.1829, 0.3868], ["I", "8d", 0.1755, 0.4949, 0.0556]], "relaxed_in": "r²SCAN+rVV10", "starting_structure": "a measured one from the Crystallography Open Database"}, "values": {"mean_charges_e": {"Cd": 1.06, "C": 0.96, "N": -0.99, "H": 0.34, "S": -0.17, "I": -0.52}, "charges_of_unlike_sites_e": {"C1": 0.82, "C2": 1.11, "N1": -1.34, "N2": -0.8, "N3": -0.84, "H1": 0.51, "H2": 0.17}, "mean_basin_volumes_Å3": {"Cd": 18.4, "C": 8.0, "N": 13.4, "H": 4.6, "S": 28.8, "I": 48.0}}, "ground_state": {"method": "r²SCAN+rVV10", "program": "our DFT code", "energy_above_hull_meV_per_atom": 180, "magnetic_order": "none"}, "run_times": {"this_property": ["Our DFT code, r²SCAN+rVV10 single point with Bader charges (80 atoms, 36 k-points): 63 s on 16 vCPUs (AMD EPYC)."]}}